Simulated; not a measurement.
{"formula": "La2NiPdSi4", "space_group": "Amm2", "property": "orbital make-up of the electronic states", "method": {"name": "r²SCAN, with Löwdin's projections of the states", "program": "our DFT code", "known_error": "In our tests on 61 crystals, our DFT code and VASP agreed within 0.05 eV on a centre and 1 point on a share nine times in ten, but another choice of orbitals often changes a share by 10 to 60% of itself, and typically moves a centre by 0.1 eV, or by 0.3 for an early metal's d and 0.7 for a metal's p."}, "notes": ["Our DFT code projects the states on free atoms' orbitals, made orthogonal by Löwdin's method, and our own script averages over energy, so counts and shares are approximate.", "A shell's centre is the mean energy of the middle 80% of its filled states, over all its element's atoms, and its marks are the means around their 10% and 90% points. Its count includes its share of the bonds, so a formally empty shell has one too.", "Energies are from the Fermi level, and states are counted down to −12 eV, or −17 for La 5d and Si 3p. A shell may have gaps between its marks, so its centre is a mean and needn't be a level. Weight in a distant band can pull a mark far out, and the centre too.", "Densities of states are of both spins, and are converged to about 5%, except beside narrow peaks and in dips. Those at the Fermi level are averaged over about 0.1 eV, so beside a steep edge they take in its tail.", "The rest of the states lies in shells that aren't named, such as most elements' outer s, or in no orbital, as between the atoms. Most metals' empty p shells aren't projected on, so their neighbours' counts and shares take in part of that weight.", "The d shell of La is wide enough to take in part of the neighbours' states, so its weight in the filled states and at the Fermi level can be too high.", "The f shell of La is empty in the free atom, so its count is mixed in from other states, and its weight in the filled states and at the Fermi level depends much on the projection."], "values": {"filled_shells": {"La 5d": {"electrons_per_atom": 2.3, "centre_eV": -2.68, "lower_mark_eV": -8.1, "upper_mark_eV": -0.4}, "La 4f": {"electrons_per_atom": 0.2, "centre_eV": -1.89, "lower_mark_eV": -5.7, "upper_mark_eV": -0.2}, "Ni 3d": {"electrons_per_atom": 8.8, "centre_eV": -2.35, "lower_mark_eV": -3.6, "upper_mark_eV": -1.1}, "Pd 4d": {"electrons_per_atom": 9.2, "centre_eV": -4.26, "lower_mark_eV": -6.0, "upper_mark_eV": -2.4}, "Si 3p": {"electrons_per_atom": 2.9, "centre_eV": -3.26, "lower_mark_eV": -7.7, "upper_mark_eV": -0.8}}, "states_at_the_fermi_level_per_eV_per_atom": 0.41, "mean_states_per_eV_per_atom_in_ranges_from_the_fermi_level": {"−1.5 to 0 eV": 0.58, "−0.3 to 0 eV": 0.43, "0 to 0.3 eV": 0.37, "0 to 1.5 eV": 0.34}, "shares_at_the_fermi_level_percent": {"La 5d": 32, "Si 3p": 32, "Ni 3d": 13, "Pd 4d": 6, "La 4f": 5, "the rest": 12}, "states_at_the_fermi_level_per_eV_per_atom_of_its_element": {"La 5d": 0.52, "La 4f": 0.085, "Ni 3d": 0.43, "Pd 4d": 0.19, "Si 3p": 0.26}}, "structure": {"cell": {"a": 4.157, "b": 4.284, "c": 16.921}, "sites": [["La", "2a", 0, 0, 0], ["La", "2b", 0.5, 0, 0.2121], ["Ni", "2a", 0, 0, 0.7869], ["Pd", "2b", 0.5, 0, 0.4245], ["Si", "2a", 0, 0, 0.3497], ["Si", "2a", 0, 0, 0.6477], ["Si", "2b", 0.5, 0, 0.5702], ["Si", "2b", 0.5, 0, 0.8505]], "relaxed_in": "r²SCAN", "starting_structure": "a calculated one from the Open Quantum Materials Database"}, "ground_state": {"method": "r²SCAN", "program": "our DFT code", "energy_above_hull_meV_per_atom": 10, "magnetic_order": "none"}, "notes_on_the_results": {"notes": ["Within 1.5 eV of the Fermi level the density of states, per eV and atom and averaged over about 0.1 eV, is highest (0.78) at −1.30 eV. Within 1.5 eV of the Fermi level it is lowest (0.26) at +0.75 eV."]}, "run_times": {"this_property": ["Our DFT code, r²SCAN single point with density of states (8 atoms, 9×9×9 k-mesh, 16×16×16 k-mesh for the density of states): 51 s on 16 vCPUs (AMD EPYC)."]}}